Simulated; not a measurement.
{"formula": "Sr3WN4", "space_group": "Pmn2_1", "property": "infrared spectrum", "method": {"name": "r²SCAN, from the harmonic vibrations at Γ and the Born charges", "program": "dft", "known_error": "In our tests of r²SCAN on 200 measured infrared and Raman lines of 41 crystals, half of the frequencies were within 1.6% and nine in ten within 7%, soft ones worst, but no intensity was compared with a measurement."}, "notes": ["By symmetry, the optical modes are 10A2, seen in Raman spectra alone; and 13A1 + 9B1 + 13B2, seen in both Raman and infrared spectra.", "Only a few kinds of bond are examined in naming a mode's motion, so it may also stretch others.", "The lines are at their harmonic, transverse frequencies. Stability away from Γ wasn't calculated. Intensities are areas, averaged over directions and for a mole of the formula as it's written. A relative one has the largest as 100, and is null where symmetry forbids the line. Brackets give the direction of the field that is absorbed. Only the main shares of the kinetic energy are given.", "The values leave out spin–orbit coupling.", "The remaining notes are on the crystal's structure and ground state.", "The gap in r²SCAN is typically 20 to 30% too narrow, by our tests."], "caution": "Some of these results are doubtful; see the notes after them.", "structure": {"cell": {"a": 7.922, "b": 6.885, "c": 5.69}, "sites": [["Sr", "2a", 0, 0.1437, 0], ["Sr", "4b", 0.2433, 0.3255, 0.4989], ["W", "2a", 0, 0.821, 0.4662], ["N", "2a", 0, 0.0878, 0.5459], ["N", "2a", 0, 0.8161, 0.142], ["N", "4b", 0.2023, 0.692, 0.5525]], "relaxed_in": "r²SCAN", "starting_structure": "a calculated one from the Open Quantum Materials Database"}, "values": {"infrared_active_lines": 35, "strongest_line_cm-1": 656, "its_intensity_km_per_mol": 1953, "total_intensity_km_per_mol": 7243, "highest_polar_longitudinal_frequency_cm-1": 886, "lines": [{"frequency_cm-1": 62, "symmetry": "A2", "relative_intensity": null, "raman_active": true, "kinetic_energy": "Sr 64%, W 22%"}, {"frequency_cm-1": 88, "symmetry": "A2", "relative_intensity": null, "raman_active": true, "kinetic_energy": "Sr 72%"}, {"frequency_cm-1": 94, "symmetry": "A1 (∥ c)", "relative_intensity": 0, "raman_active": true, "kinetic_energy": "Sr 85%"}, {"frequency_cm-1": 102, "symmetry": "B2 (∥ b)", "relative_intensity": 0, "raman_active": true, "kinetic_energy": "W 63%, Sr 23%", "motion": "shifts WN₄ groups"}, {"frequency_cm-1": 104, "symmetry": "A1 (∥ c)", "relative_intensity": 0, "raman_active": true, "kinetic_energy": "W 61%, Sr 26%", "motion": "shifts WN₄ groups"}, {"frequency_cm-1": 105, "symmetry": "B1 (∥ a)", "relative_intensity": 0, "raman_active": true, "kinetic_energy": "Sr 89%"}, {"frequency_cm-1": 108, "symmetry": "B2 (∥ b)", "relative_intensity": 0, "raman_active": true, "kinetic_energy": "Sr 87%"}, {"frequency_cm-1": 114, "symmetry": "A2", "relative_intensity": null, "raman_active": true, "kinetic_energy": "Sr 91%"}, {"frequency_cm-1": 130, "symmetry": "A2", "relative_intensity": null, "raman_active": true, "kinetic_energy": "Sr 69%, W 23%"}, {"frequency_cm-1": 136, "symmetry": "B1 (∥ a)", "relative_intensity": 0, "raman_active": true, "kinetic_energy": "Sr 97%"}, {"frequency_cm-1": 139, "symmetry": "A1 (∥ c)", "relative_intensity": 10, "raman_active": true, "kinetic_energy": "Sr 68%, W 25%"}, {"frequency_cm-1": 142, "symmetry": "B1 (∥ a)", "relative_intensity": 2, "raman_active": true, "kinetic_energy": "Sr 91%"}, {"frequency_cm-1": 146, "symmetry": "A1 (∥ c)", "relative_intensity": 4, "raman_active": true, "kinetic_energy": "Sr 85%"}, {"frequency_cm-1": 151, "symmetry": "B2 (∥ b)", "relative_intensity": 0, "raman_active": true, "kinetic_energy": "Sr 84%, N 15%"}, {"frequency_cm-1": 162, "symmetry": "B1 (∥ a)", "relative_intensity": 9, "raman_active": true, "kinetic_energy": "Sr 51%, W 34%, N 15%"}, {"frequency_cm-1": 162, "symmetry": "B2 (∥ b)", "relative_intensity": 0, "raman_active": true, "kinetic_energy": "Sr 92%"}, {"frequency_cm-1": 170, "symmetry": "A2", "relative_intensity": null, "raman_active": true, "kinetic_energy": "Sr 81%"}, {"frequency_cm-1": 179, "symmetry": "B2 (∥ b)", "relative_intensity": 10, "raman_active": true, "kinetic_energy": "Sr 52%, W 42%"}, {"frequency_cm-1": 187, "symmetry": "A1 (∥ c)", "relative_intensity": 0, "raman_active": true, "kinetic_energy": "Sr 77%, W 19%"}, {"frequency_cm-1": 199, "symmetry": "A1 (∥ c)", "relative_intensity": 4, "raman_active": true, "kinetic_energy": "Sr 91%"}, {"frequency_cm-1": 204, "symmetry": "B2 (∥ b)", "relative_intensity": 0, "raman_active": true, "kinetic_energy": "Sr 89%"}, {"frequency_cm-1": 268, "symmetry": "B2 (∥ b)", "relative_intensity": 0, "raman_active": true, "kinetic_energy": "N 82%, Sr 16%", "motion": "turns WN₄ groups"}, {"frequency_cm-1": 270, "symmetry": "A2", "relative_intensity": null, "raman_active": true, "kinetic_energy": "N 84%", "motion": "turns WN₄ groups"}, {"frequency_cm-1": 275, "symmetry": "B1 (∥ a)", "relative_intensity": 0, "raman_active": true, "kinetic_energy": "N 79%", "motion": "turns WN₄ groups"}, {"frequency_cm-1": 283, "symmetry": "A1 (∥ c)", "relative_intensity": 0, "raman_active": true, "kinetic_energy": "N 86%", "motion": "turns WN₄ groups"}, {"frequency_cm-1": 298, "symmetry": "A2", "relative_intensity": null, "raman_active": true, "kinetic_energy": "N 88%", "motion": "turns WN₄ groups"}, {"frequency_cm-1": 329, "symmetry": "B1 (∥ a)", "relative_intensity": 0, "raman_active": true, "kinetic_energy": "N 99%", "motion": "turns WN₄ groups"}, {"frequency_cm-1": 359, "symmetry": "A1 (∥ c)", "relative_intensity": 16, "raman_active": true, "kinetic_energy": "N 87%", "motion": "bends WN₄ groups"}, {"frequency_cm-1": 385, "symmetry": "B2 (∥ b)", "relative_intensity": 0, "raman_active": true, "kinetic_energy": "N 88%", "motion": "bends WN₄ groups"}, {"frequency_cm-1": 395, "symmetry": "A1 (∥ c)", "relative_intensity": 1, "raman_active": true, "kinetic_energy": "N 97%", "motion": "bends WN₄ groups"}, {"frequency_cm-1": 403, "symmetry": "B1 (∥ a)", "relative_intensity": 6, "raman_active": true, "kinetic_energy": "N 95%", "motion": "bends WN₄ groups"}, {"frequency_cm-1": 410, "symmetry": "A2", "relative_intensity": null, "raman_active": true, "kinetic_energy": "N 97%", "motion": "bends WN₄ groups"}, {"frequency_cm-1": 411, "symmetry": "B2 (∥ b)", "relative_intensity": 17, "raman_active": true, "kinetic_energy": "N 94%", "motion": "bends WN₄ groups"}, {"frequency_cm-1": 466, "symmetry": "B2 (∥ b)", "relative_intensity": 3, "raman_active": true, "kinetic_energy": "N 96%", "motion": "bends WN₄ groups"}, {"frequency_cm-1": 472, "symmetry": "A1 (∥ c)", "relative_intensity": 0, "raman_active": true, "kinetic_energy": "N 95%", "motion": "bends WN₄ groups"}, {"frequency_cm-1": 495, "symmetry": "B1 (∥ a)", "relative_intensity": 12, "raman_active": true, "kinetic_energy": "N 96%", "motion": "bends WN₄ groups"}, {"frequency_cm-1": 500, "symmetry": "A2", "relative_intensity": null, "raman_active": true, "kinetic_energy": "N 97%", "motion": "bends WN₄ groups"}, {"frequency_cm-1": 656, "symmetry": "B1 (∥ a)", "relative_intensity": 100, "raman_active": true, "kinetic_energy": "N 90%", "motion": "stretches W–N antisymmetrically"}, {"frequency_cm-1": 665, "symmetry": "A1 (∥ c)", "relative_intensity": 0, "raman_active": true, "kinetic_energy": "N 90%", "motion": "stretches W–N antisymmetrically"}, {"frequency_cm-1": 706, "symmetry": "B2 (∥ b)", "relative_intensity": 81, "raman_active": true, "kinetic_energy": "N 91%", "motion": "stretches W–N antisymmetrically"}, {"frequency_cm-1": 708, "symmetry": "A2", "relative_intensity": null, "raman_active": true, "kinetic_energy": "N 91%", "motion": "stretches W–N antisymmetrically"}, {"frequency_cm-1": 708, "symmetry": "A1 (∥ c)", "relative_intensity": 85, "raman_active": true, "kinetic_energy": "N 92%", "motion": "stretches W–N antisymmetrically"}, {"frequency_cm-1": 743, "symmetry": "B2 (∥ b)", "relative_intensity": 2, "raman_active": true, "kinetic_energy": "N 93%", "motion": "stretches W–N antisymmetrically"}, {"frequency_cm-1": 881, "symmetry": "A1 (∥ c)", "relative_intensity": 3, "raman_active": true, "kinetic_energy": "N 100%", "motion": "stretches W–N symmetrically"}, {"frequency_cm-1": 882, "symmetry": "B2 (∥ b)", "relative_intensity": 0, "raman_active": true, "kinetic_energy": "N 99%", "motion": "stretches W–N symmetrically"}]}, "ground_state": {"method": "r²SCAN", "program": "dft", "energy_above_hull_meV_per_atom": 49, "magnetic_order": "none"}, "notes_on_the_results": {"notes": ["The second strongest line, at 708 cm⁻¹, is 85% as strong as the strongest, so a small error could make them change places.", "The Born charges, as means over directions and each element's atoms, are 2.35 for Sr, 3.01 for W and −2.51 for N. A line's dipole needn't follow from the mean Born charges, since their principal values run from −4.30 to −1.41 for N.", "The remaining notes are on the crystal's structure and ground state.", "The crystal lies 49 meV per atom above another structure of this formula, one built by analogy with a form of Sr₃MoN₄, in space group C2/c."]}, "run_times": {"this_property": ["r²SCAN DFPT Γ-point phonons, permittivity and Born charges with their ground state (16 atoms, 48 k-points, further k-points of its own for the field's response): 57 s on 16 vCPUs (AMD EPYC)."]}}